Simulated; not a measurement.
{"formula": "Ba2CdThS5", "space_group": "Cmc2_1", "property": "Bader charges", "method": {"name": "r²SCAN+rVV10, with Bader's analysis of the density", "program": "our DFT code", "known_error": "In our tests on over 100 crystals, our DFT code's and VASP's mean charges of an element differed by 0.01 e in the median, and by about 0.3 e at most, in perchlorates, where our DFT code's match a calculation with all the electrons."}, "notes": ["Sites are numbered by element in the order of the structure's list, and are given only where an element's atoms differ by 0.05 e or more.", "A Bader charge is not an oxidation state: in a salt it's usually smaller, and in an alloy it also counts how the atoms share the space.", "Our own script averages the atoms' charges, and gives any maximum of the density on a bond between two like atoms of a non-metal or metalloid to those atoms.", "The values leave out spin–orbit coupling.", "The remaining notes are on the crystal's structure and ground state.", "The gap in r²SCAN+rVV10 is typically 20 to 30% too narrow, by our tests."], "caution": "The crystal's structure or ground state is in some doubt; see the notes after the results.", "values": {"mean_charges_e": {"Ba": 1.49, "Cd": 0.88, "Th": 2.35, "S": -1.24}, "charges_of_unlike_sites_e": {"S1": -1.08, "S2": -1.29, "S3": -1.3, "S4": -1.31, "S5": -1.21}, "mean_basin_volumes_Å3": {"Ba": 26.3, "Cd": 19.3, "Th": 21.0, "S": 30.3}}, "structure": {"cell": {"a": 4.235, "b": 17.837, "c": 12.951}, "sites": [["Ba", "4a", 0, 0.1084, 0], ["Ba", "4a", 0, 0.1265, 0.3842], ["Cd", "4a", 0, 0.4804, 0.2265], ["Th", "4a", 0, 0.2084, 0.6811], ["S", "4a", 0, 0.0548, 0.6327], ["S", "4a", 0, 0.2866, 0.0392], ["S", "4a", 0, 0.3061, 0.3218], ["S", "4a", 0, 0.3622, 0.6879], ["S", "4a", 0, 0.4972, 0.9141]], "relaxed_in": "r²SCAN+rVV10", "starting_structure": "a calculated one from the Alexandria database"}, "ground_state": {"method": "r²SCAN+rVV10", "program": "our DFT code", "energy_above_hull_meV_per_atom": 23, "magnetic_order": "none"}, "notes_on_the_results": {"notes": ["The remaining notes are on the crystal's structure and ground state.", "The crystal's relaxation moved far from the starting structure."]}, "run_times": {"this_property": ["Our DFT code, r²SCAN+rVV10 single point with Bader charges (18 atoms, 96 k-points): 30 s on 16 vCPUs (Intel Xeon)."]}}